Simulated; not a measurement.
{"title": "Selective deposition: a molecule's loss from a full layer of phenol on amorphous Al₂O₃ with 7.2 OH per nm², by heat", "notation": "A star marks what is bound to the surface. Where an atom or a bond is called the face's, it may be the layer's.", "scope": "Only a few sorts of loss were searched, and “the by-product” is whatever leaves the layer. The molecule's going back as it came isn't among them. A step that takes a proton of the face's was tried only for a molecule with one nearby. No other isomer of what leaves was searched.", "series": [{"series": "Selective deposition: a molecule's loss from a layer of phenol on each surface, by heat", "what_changes": "the surface"}, {"series": "Selective deposition: a molecule's loss from a layer of each inhibitor on amorphous Al₂O₃ with 7.2 OH per nm², by heat", "what_changes": "the inhibitor"}], "method": {"slab": "The slab was cut from a glass that the learned potential PET-MAD-S 1.6 quenched from the melt, and that r²SCAN+rVV10 relaxed to zero stress. Its lower part is held, and carries three split water molecules. That potential placed the water, and annealed the slab, and r²SCAN+rVV10 then chose among several forms. It carries a layer of C₆H₅O from phenol, held by O–Al bonds, in place of some of the face's OH (phenol + OH* → C₆H₅O* + H₂O), with 4 in the cell, or 3.6 per nm². Learned potentials proposed that packing, and it's full by our own criterion. For each sort of loss up to three molecules were tried, from the half that the potential finds better held (or the nearest pairs, for a disulfide), and the easiest is given. A weaker one may go sooner, and the last ones later. For this record DFT relaxed all but the 52 held atoms of the slab's 151 (Al₃₆C₂₄H₃₀O₆₁), in a periodic cell of 10.36 by 10.70 Å at 90° (1.11 nm²) that is 32.5 Å high.", "dft": "Plane-wave PAW DFT in our DFT code, with a cutoff of 540 eV (around which the plane waves fade out), the Γ point alone, Gaussian smearing of 0.01 eV and a dipole correction. Each gas is one molecule in a box, at the same cutoff. Structures were converged on r²SCAN+rVV10's own forces, to 0.03 eV/Å unless a doubt says otherwise, by our optimiser, in which a learned potential only chooses the next point. Each energy is then a single point with a search for lower electronic states, magnetic ones included. The values in HSE06-D3(BJ), optB88-vdW, rev-vdW-DF2 and ωB97M-V are such single points on r²SCAN+rVV10's structures, and not those methods' own minima or saddles. VASP 6.6.1 repeated r²SCAN+rVV10's single points, with its own PAW datasets and a cutoff of 600 eV.", "search_for_reactions": "The sorts of reaction were chosen by rule, from the molecule's groups and the face's sites. Each was searched with the potential PET-MAD (PET-MAD-S 1.6, learned from r²SCAN without spin), with D3(BJ) added, from many conformers at a few sites of each kind, by climbing from half-made bonds and by driving them. DFT followed the likeliest paths of the likeliest sorts, going by their tops and by how firmly their products are held. A product is its own path's, and a lower one may lie at another site. A saddle has a negative curvature in DFT, and was followed down on both sides. No barrier was searched for between the layer and a path's own start. A lower path, or another reaction altogether, may exist.", "warnings": "The optimiser's points go through the program's interface for dynamics, which can warn of a trajectory's energy whenever the search jumps to an unrelated structure. A real change of electronic state at a given structure shows against its single point, and is then listed as a doubt.", "states": "All of these are r²SCAN+rVV10's, unless a key names another method. An atom's number is its place in the cell, and a bonded neighbour is any atom within about 1.3 times the sum of the covalent radii, which at a saddle can be a mere contact. Energies count from the surface before the step, with any arriving gas far away. An imaginary wavenumber is from DFT's curvature along a direction that the optimiser's model gave, so its size is a lower limit. A slab's gap and edges are those of the whole thin slab at its k-points, surface states and underside included, so they aren't the material's own. Where a molecule has no bound empty level, its LUMO is a state of its box. The dipole is the whole cell's, and is positive where its positive end is on top. Lists of vibrations hold the other atoms still, and so can give a smaller imaginary one. Positions are those of the molecule and the atoms that hold it, with the vacuum along +z."}, "known_errors": ["This method's transition states missed our check against measurements: r²SCAN+rVV10 put 18 of 19, mostly of small molecules on silicon and metals, lower against the gas than experiments do, and was off by 0.38 eV on average (76% of their mean size, or 3.7 decades in a rate at 250 °C), and rev-vdW-DF2 by 0.30 eV (59%). A second check judged r²SCAN+rVV10's mean errors by pass marks that we fixed beforehand. Its measurements are mostly of small molecules, and its desorptions mostly of weakly bound ones, near 200 K. The 55 free-energy barriers to desorption from metals were 22% off, mostly too high, which passes, but is no better than guessing one value for all (rev-vdW-DF2 was 30% off, mostly too low, and misses). Without Au and Ag r²SCAN+rVV10's error is 32%, which would miss. The 31 on bare oxides and graphite were 18% off, which passes (rev-vdW-DF2 was 29% off, and misses). The 20 prefactors of desorption were 1.5 decades off, mostly too high, which only just passes, but is no better than guessing one value for all. The 16 free-energy barriers to a first reaction on metals were 26% off, mostly too low, which misses (rev-vdW-DF2 was 26% off, mostly too low, and misses). The 14 free-energy barriers to a layer's decomposition on metals were 51% off, mostly too high, which misses, and is no better than guessing one value for all (rev-vdW-DF2 was 50% off, and misses). The worst was four times too high, in a perfect layer that left its fragments no free site, and 3 more layers gave no value. The 10 chances that a precursor reacts at a collision were 4.2 decades off, too high in 8, which misses, and is no better than guessing one value for all (rev-vdW-DF2 was 4.0 decades off, too high in 8, and misses). About half of those references are our estimates from the dose that saturates a face, whereas the calculation is for its best site. The 12 chances that H₂ or CH₄ reacts at a collision with a metal were 1.6 decades off, too high in 12, which passes (rev-vdW-DF2 was 1.0 decades off, too high in 10, and passes). The 43 full layers' densities were 27% off, which misses. On metals the outcome was right for 42 of 43 molecules that react on heating, and 18 of 27 that leave whole, which misses. Another 5 of its slowest cases hadn't ended. No rate was checked for a precursor of Mo, Ru or Hf, on a native oxide, or for any precursor on a layer.", "Outside the rates, energies are electronic ones, extrapolated to no smearing, with no zero-point, thermal or entropy terms and no spin–orbit coupling. They hold for this slab and coverage, and the slab's size wasn't varied for this case.", "The layer is one small, perfect patch, and its neighbours' rearranging adds noise to every energy. A molecule beside a gap, a step or an earlier loss may go much sooner. One that has made further bonds to the face or to its neighbours, which this layer leaves out, may go much later.", "These are calculated steps on ideal slabs, and no forecast of whether or where a film grows, even where the methods agree. A rule that we built on such steps called 22 of 50 published cases of selective deposition rightly (44%), where always saying “no selectivity” gets 25.", "The Al₂O₃ slab isn't in its lowest form. The values here count from the slab as it was prepared, unless they say otherwise."], "doubts": ["This is one patch of 1.1 nm² of one glass, whose sites differ from each other and from other patches'.", "Some of these results are doubtful; see the notes after them."], "reactions": [{"sort": "leaving with a proton of the face's", "equation": "C₆H₅O* + H* → phenol", "reacting_bonds": {"where_the_path's_search_began": "with the proton of an OH bonded to two Al, for the first molecule that was tried", "bonds_to_form": ["H103–O116"], "bonds_to_break": ["O85–H103"], "bonds_free_to_break_or_stay": ["O116–Al73"]}, "outcome": "One saddle was found on the path.", "values": [{"quantity": "energy of the highest saddle, from the surface before it", "eV": {"r²SCAN+rVV10": 0.54, "HSE06-D3(BJ)": 0.59, "optB88-vdW": 0.49, "rev-vdW-DF2": 0.51, "ωB97M-V": 0.58, "r²SCAN+rVV10 in VASP": 0.54}, "agreement": "The slab's 5 methods with dispersion agree on the sign, and span 0.10 eV, or 19% of r²SCAN+rVV10's value."}, {"quantity": "reaction energy with all the products on the surface, from the surface before it", "eV": {"r²SCAN+rVV10": 0.34, "HSE06-D3(BJ)": 0.39, "optB88-vdW": 0.2, "rev-vdW-DF2": 0.25, "ωB97M-V": 0.31, "r²SCAN+rVV10 in VASP": 0.35}, "agreement": "The slab's 5 methods with dispersion agree on the sign, and span 0.19 eV, or 56% of r²SCAN+rVV10's value."}, {"quantity": "reaction energy with the by-product in the gas, from the surface before it", "eV": {"r²SCAN+rVV10": 1.21, "HSE06-D3(BJ)": 1.29, "optB88-vdW": 1.2, "rev-vdW-DF2": 1.0, "ωB97M-V": 1.29, "r²SCAN+rVV10 in VASP": 1.24}, "agreement": "The slab's 5 methods with dispersion agree on the sign, and span 0.29 eV, or 24% of r²SCAN+rVV10's value."}, {"quantity": "desorption energy of the by-product, which includes the surface's relaxation afterwards, with no barrier searched for", "eV": {"r²SCAN+rVV10": 0.87, "HSE06-D3(BJ)": 0.9, "optB88-vdW": 1.0, "rev-vdW-DF2": 0.75, "ωB97M-V": 0.98, "r²SCAN+rVV10 in VASP": 0.88}, "agreement": "The slab's 5 methods with dispersion agree on the sign, and span 0.25 eV, or 29% of r²SCAN+rVV10's value."}], "states": [{"state": "the path's start", "is": "a minimum", "energy_eV": 0.09, "lengths_Å": {"H103–O116": 2.1, "O85–H103": 0.97, "O116–Al73": 1.83}}, {"state": "the saddle", "is": "a saddle", "energy_eV": 0.54, "lengths_Å": {"H103–O116": 1.19, "O85–H103": 1.23, "O116–Al73": 2.07}, "angles_deg": {"O85–H103–O116": 141, "Al73–O116–H103": 69}, "imaginary_wavenumber_per_cm": 804, "bonded_neighbours_Å": {"Al73": "O85 1.83, O57 1.85, O76 1.85, O82 1.85, O116 2.07, H103 1.99", "O85": "H103 1.23, Al83 1.77, Al73 1.83", "H103": "O116 1.19, O85 1.23, Al73 1.99", "O116": "H103 1.19, C117 1.37, Al73 2.07"}, "bader_charges_e": {"Al73": 2.59, "O85": -1.6, "H103": 0.63, "O116": -1.33}, "gap_eV": {"r²SCAN+rVV10": 3.31, "HSE06-D3(BJ)": 3.96}, "dipole_e_Å": -0.21, "other_bonds_since_the_reactants": "O74–Al83 parted"}, {"state": "the path's end", "is": "a minimum", "energy_eV": 0.34, "lengths_Å": {"H103–O116": 0.99, "O85–H103": 1.68, "O116–Al73": 2.94}, "bonded_neighbours_Å": {"Al73": "O85 1.73, O57 1.78, O76 1.84, O82 1.84", "O85": "Al73 1.73, Al83 1.76", "H103": "O116 0.99", "O116": "H103 0.99, C117 1.36"}, "bader_charges_e": {"Al73": 2.58, "O85": -1.67, "H103": 0.63, "O116": -1.24}, "gap_eV": {"r²SCAN+rVV10": 3.23, "HSE06-D3(BJ)": 3.88}, "dipole_e_Å": -0.3, "other_bonds_since_the_reactants": "O74–Al83 parted"}, {"state": "the surface after the step", "is": "a minimum", "bonded_neighbours_Å": {"Al73": "O85 1.71, O57 1.79, O82 1.84, O76 1.85", "O85": "Al73 1.71, Al83 1.74"}, "bader_charges_e": {"Al73": 2.58, "O85": -1.69}, "gap_eV": {"r²SCAN+rVV10": 3.46, "HSE06-D3(BJ)": 4.13}, "band_edges_from_the_vacuum_eV": {"r²SCAN+rVV10": {"highest_filled": -5.56, "lowest_empty": -2.1}, "HSE06-D3(BJ)": {"highest_filled": -5.98, "lowest_empty": -1.85}}, "dipole_e_Å": -0.19, "other_bonds_since_the_reactants": "O74–Al83 parted"}, {"state": "the leaving gas", "is": "a molecule of C₆H₆O", "lengths_Å": {"H103–O116": 0.96}, "bonded_neighbours_Å": {"H103": "O116 0.96", "O116": "H103 0.96, C117 1.36"}, "bader_charges_e": {"H103": 0.58, "O116": -1.15}, "homo_lumo_gap_eV": {"r²SCAN+rVV10": 4.66, "HSE06-D3(BJ)": 5.45}}], "vibrations_at_its_top": {"method": "r²SCAN+rVV10, harmonic, with imaginary wavenumbers written as negative", "moving_atoms": "C6H6AlO2", "zero_point_energy_less_the_reactants_eV": -0.11, "wavenumbers_per_cm": [3190, 3186, 3177, 3161, 3143, 1822, 1631, 1617, 1523, 1479, 1368, 1334, 1272, 1199, 1186, 1176, 1100, 1048, 1021, 1005, 993, 930, 886, 861, 782, 779, 724, 671, 628, 553, 534, 475, 451, 434, 425, 353, 318, 267, 179, 169, 128, 92, 79, 59, -773]}, "positions_Å": {"the saddle": "O57 2.76 8.55 13.03; Al73 2.82 8.36 14.86; O76 3.52 6.65 14.90; O82 1.04 8.08 15.28; Al83 5.04 10.83 14.28; O85 3.72 9.94 15.06; H103 3.57 9.60 16.23; O116 3.08 8.73 16.88; C117 3.88 8.20 17.86; C118 3.38 8.03 19.15; C119 4.18 7.48 20.14; C120 5.49 7.10 19.86; C121 5.99 7.29 18.58; C122 5.20 7.85 17.59; H123 2.35 8.32 19.35; H124 3.77 7.34 21.13; H125 6.11 6.67 20.64; H126 7.02 7.02 18.36; H127 5.62 8.02 16.60", "the surface after the step": "O57 2.78 8.56 12.91; Al73 2.84 8.40 14.69; O76 3.53 6.70 14.89; O82 1.13 8.09 15.29; Al83 4.95 10.77 14.40; O85 3.70 9.81 15.15"}}], "rates": {"about": "Rates are by transition-state theory, from each named method's energies on r²SCAN+rVV10's structures, with a value for each temperature. The spread is the range of the methods' logarithms. rev-vdW-DF2 and optB88-vdW are close kin, so their agreement shows little. Gases are ideal, with their translation, rigid rotation, symmetry number and spin. Calculated vibrations are r²SCAN+rVV10's harmonic ones, of the whole molecule and of the surface's light atoms that it engages. A small imaginary one counts as real, and any under 50 cm⁻¹ is raised to that. Every site is taken to cover 0.2 nm², to match the calculated one, to ignore its neighbours and to trap each molecule that strikes it while it's empty. Desorption follows from that by detailed balance. “At once” marks a constant over kT/h, about 10¹³ s⁻¹, where this theory fails and no spread is given. A reaction's rate is how fast an unreacted site is converted for good, if that were its only reaction. A layer's group that leaves as a molecule counts as lost only once it's in the gas. Tunnelling, other conformers and a weakly bound molecule's free gliding are left out, so the spread isn't the whole error. These are single steps on an ideal face, and not rates of growth.", "celsius": [150, 250, 350, 450], "reactions": [{"equation": "C₆H₅O* + H* → phenol", "vibrations": "calculated", "over_its_transition_state": {"log10_prefactor_per_second_at_250_C": 12.5, "arrhenius_activation_energy_eV_at_250_C": {"r²SCAN+rVV10": 0.44, "rev-vdW-DF2": 0.41, "optB88-vdW": 0.39, "HSE06-D3(BJ)": 0.49, "ωB97M-V": 0.48}, "log10_rate_constant_per_second": {"r²SCAN+rVV10": [7.2, 8.2, 8.9, 9.4], "rev-vdW-DF2": [7.6, 8.6, 9.2, 9.7], "optB88-vdW": [7.9, 8.8, 9.4, 9.8], "HSE06-D3(BJ)": [6.6, 7.7, 8.5, 9.1], "ωB97M-V": [6.8, 7.9, 8.6, 9.2], "spread": [1.3, 1.1, 0.9, 0.7]}}, "log10_reverse_rate_constant_per_second": {"r²SCAN+rVV10": [11.0, 11.2, 11.4, 11.5], "rev-vdW-DF2": [10.3, 10.7, 10.9, 11.1], "optB88-vdW": [10.0, 10.4, 10.7, 10.9], "HSE06-D3(BJ)": [10.9, 11.2, 11.4, 11.5], "ωB97M-V": [10.2, 10.6, 10.8, 11.0], "spread": [1.0, 0.8, 0.7, 0.6]}, "desorption_of_its_by_product": {"log10_prefactor_per_second_at_250_C": 17.6, "arrhenius_activation_energy_eV_at_250_C": {"r²SCAN+rVV10": 0.77, "rev-vdW-DF2": 0.65, "optB88-vdW": 0.9, "HSE06-D3(BJ)": 0.8, "ωB97M-V": 0.88}, "log10_rate_constant_per_second": {"r²SCAN+rVV10": [8.4, 10.2, 11.4, 12.2], "rev-vdW-DF2": [9.8, 11.3, 12.3, 13.0], "optB88-vdW": [6.9, 8.9, 10.3, 11.3], "HSE06-D3(BJ)": [8.1, 9.9, 11.1, 12.0], "ωB97M-V": [7.2, 9.2, 10.5, 11.5], "spread": [2.9, 2.4, 2.0, 1.7]}}, "log10_rate_per_site_per_second": {"r²SCAN+rVV10": [4.7, 7.2, 8.6, 9.3], "rev-vdW-DF2": [7.0, 8.5, 9.2, 9.7], "optB88-vdW": [4.8, 7.3, 8.8, 9.6], "HSE06-D3(BJ)": [3.7, 6.4, 8.1, 8.9], "ωB97M-V": [3.7, 6.5, 8.1, 9.0], "spread": [3.3, 2.1, 1.1, 0.8]}}]}, "notes_on_the_results": {"doubts": ["The layer is crowded, in that its weakest molecule gains 0.3 eV less than a lone one in r²SCAN+rVV10. Any one molecule's loss can relieve that, so a fast loss may only thin the layer."]}, "run_times": ["r²SCAN+rVV10 relaxation in our DFT code, with the learned potential PET-MAD choosing the steps, 2 runs (138 to 151 atoms): 97 to 129 s each on 16 vCPUs (AMD EPYC, Intel Xeon).", "r²SCAN+rVV10 single point in our DFT code, with a search for lower electronic states, 6 runs (138 to 151 atoms): 69 to 191 s each on 16 vCPUs (AMD EPYC, Intel Xeon).", "search for the step's paths with the learned potential PET-MAD and D3(BJ) (151 atoms): 1,941 s on 32 vCPUs (Intel Xeon).", "r²SCAN+rVV10 search for saddles and their ends in our DFT code, with the learned potential PET-MAD choosing the steps (151 atoms): 714 s on 16 vCPUs (Intel Xeon).", "r²SCAN+rVV10 relaxation of a molecule in our DFT code, with the learned potential PET-MAD choosing the steps (13 atoms): 38 s on 8 vCPUs (Intel Xeon).", "r²SCAN+rVV10 single point of a molecule in our DFT code, with a search for lower electronic states (13 atoms): 72 s on 8 vCPUs (Intel Xeon).", "rev-vdW-DF2 single point of a molecule in our DFT code, with a search for lower electronic states (13 atoms): 35 s on 8 vCPUs (Intel Xeon).", "optB88-vdW single point of a molecule in our DFT code, with a search for lower electronic states (13 atoms): 37 s on 8 vCPUs (Intel Xeon).", "HSE06-D3(BJ) single point of a molecule in our DFT code, with a search for lower electronic states (13 atoms): 45 s on 8 vCPUs (Intel Xeon).", "ωB97M-V single point of a molecule in our DFT code, with a search for lower electronic states (13 atoms): 112 s on 8 vCPUs (Intel Xeon).", "rev-vdW-DF2 single point in our DFT code, with a search for lower electronic states (151 atoms): 45 s on 16 vCPUs (AMD EPYC).", "optB88-vdW single point in our DFT code, with a search for lower electronic states (151 atoms): 93 s on 16 vCPUs (Intel Xeon).", "HSE06-D3(BJ) single point in our DFT code, with a search for lower electronic states (151 atoms): 274 s on 16 vCPUs (Intel Xeon).", "ωB97M-V single point in our DFT code, with a search for lower electronic states (151 atoms): 1,075 s on 16 vCPUs (Intel Xeon).", "rev-vdW-DF2 single points on 3 structures in our DFT code, with a search for lower electronic states (151 atoms): 169 s on 16 vCPUs (Intel Xeon).", "optB88-vdW single points on 3 structures in our DFT code, with a search for lower electronic states (151 atoms): 173 s on 16 vCPUs (Intel Xeon).", "HSE06-D3(BJ) single points on 3 structures in our DFT code, with a search for lower electronic states (151 atoms): 636 s on 16 vCPUs (AMD EPYC).", "ωB97M-V single points on 3 structures in our DFT code, with a search for lower electronic states (151 atoms): 1,327 s on 16 vCPUs (AMD EPYC).", "r²SCAN+rVV10 force constants by finite differences in our DFT code, 7 runs (138 to 151 atoms): 109 to 2,159 s each on 16 vCPUs (AMD EPYC, Intel Xeon).", "r²SCAN+rVV10 force constants by finite differences in our DFT code (13 atoms): 246 s on 8 vCPUs (AMD EPYC)."]}